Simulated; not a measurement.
{"material": "amorphous Sc₀.₅Tb₀.₅O₁.₀₉N₀.₂₇ on InP", "family": "amorphous insulators on silicon, germanium and other cubic channels", "design": {"channel": "InP", "host": "Tb", "guest": "Sc", "share": 0.5, "nitrogen": 0.2}, "what": "band alignment of amorphous Sc₀.₅Tb₀.₅O₁.₀₉N₀.₂₇ and InP(001), as the mean of 10 stacks", "method": "A stack is periodic, with two abrupt interfaces on InP(001), and has no native oxide, interlayer, hydrogen or fixed charge. Both of the channel's faces end in In. The insulator has just enough extra anions to take the electrons of the faces' cut bonds. The insulator was melted and quenched between the faces by the learned potential PET-MAD, with every mass set to 25 u, under restraints that keep the channel whole, its back bonds free of anions, the anions apart and the film unpolarised. Then r²SCAN relaxed it for up to about eight steps at one k-point, with the channel's inner planes held, and lined up the two sides by the potentials at their atoms. The insulator's edges are medians over 6 cells of the glass alone, which PET-MAD quenched and r²SCAN relaxed. They are from PBE0 with 1/ε∞ of exact exchange, in one snapshot of PET-MAD's zero-point and 300 K vibrations. The channel's edges are HSE06's at r²SCAN's lattice, with the valence edge raised as spin–orbit coupling raises r²SCAN's. The code is our DFT code, but for the channel's lattice and spin–orbit shift and the glass's ε∞, which are VASP's. The optical permittivity is from r²SCAN in VASP.", "check_against_measurements": {"summary": "This method failed its check, against internal photoemission from one group on 12 channels and photoemission from seven groups on silicon. Between channels, a change in the insulator's conduction edge over the channel's valence edge was 0.68 eV off (root mean square), where 0.5 was allowed and predicting no change gives 0.70. A change of insulator was 0.69 eV off for electrons, against 0.64, and 0.87 for holes, against 0.92. Without silica, both were about twice as far off as predicting no change. Against internal photoemission, the conduction edges of insulators other than silica lay 0.5 eV too low on silicon, on average, and 0.5 eV too high on germanium. Barriers for holes were 0.7 eV too high on average, and Al₂O₃'s and HfO₂'s on silicon 0.9 to 2.3 eV too high. Nine of the alloy channels weren't compared, SiGe among them. The channel's gap, which the barrier for electrons subtracts, is unchecked, as are the density, the permittivity and the bonds.", "properties": {}}, "known_limit": "Where our DFT code holds a lanthanide's 4f shell in the core, it uses pslibrary's PAW files with an added f projector. That projector was set by agreement with VASP, so a repeat in VASP isn't wholly independent.", "caveats": ["The potential feels no long-range field, and it sets where the ions near the interface end up, and so the interface's dipole. Melting eight pairs again in r²SCAN moved their mean barriers by up to 0.7 eV, and the standard errors leave that out.", "A stack has a gap if r²SCAN gives it over 0.3 eV at its one k-point. The others are averaged in, and the mean is unsound if they are the majority.", "The learned potential treated Tb as Y. DFT has Tb with its 4f shell in the core, so the edges leave out any 4f levels.", "By our own rule, a cell is partly crystallised if its cations' strongest Bragg peak is over half a perfect crystal's. Glassy ones have 0.15 to 0.4 of it, and some lie between.", "The hybrid's gaps of these glasses can miss those of real films by about 2 eV either way. Silica's is 9.9 eV against a measured 8.9 (Afanas'ev and Stesmans, 2000)."], "percent_of_stacks_with_a_gap": 90.0, "channel_gap_ev": 1.329, "values": {"electron_barrier_ev": 1.985, "hole_barrier_ev": 0.758, "insulator_gap_ev": 4.072, "density_g_cm3": 6.039, "optical_permittivity": 4.57}, "standard_errors_of_sampling": {"electron_barrier_ev": 0.145, "hole_barrier_ev": 0.107, "insulator_gap_ev": 0.115, "density_g_cm3": 0.023, "optical_permittivity": 0.028}, "standard_deviation_between_stacks_ev": 0.263, "with_the_glass_edges_from": {"r2scan": {"electron_barrier_ev": 1.501, "hole_barrier_ev": 0.101}, "hse06": {"electron_barrier_ev": 1.804, "hole_barrier_ev": 0.562}, "dielectric_dependent_pbe0_at_rest": {"electron_barrier_ev": 2.064, "hole_barrier_ev": 0.815}}, "partly_crystallised_but_counted_with_the_rest": {"stacks": "0 of 10", "cells_of_the_glass": "0 of 6"}, "definitions": "The barrier for holes is the channel's valence edge less the insulator's, and that for electrons is the insulator's conduction edge less the channel's. By our own rule, the glass's valence edge passes over one filled level for every 20 anions, which in oxides usually puts it 0.2 to 0.7 eV under the highest, and with nitrogen can put it further. Its conduction edge passes over up to as many empty levels that are spread over fewer than ten atoms.", "run_times": ["r²SCAN and HSE06 on the channel's crystal in our DFT code (8 atoms): 28 s on 16 vCPUs (AMD EPYC).", "melt, quench and vibrations of the glass with PET-MAD, 6 runs (104 atoms): 1,867 to 4,102 s each on 4 vCPUs (AMD EPYC).", "r²SCAN relaxation of the glass in our DFT code, 6 runs (104 atoms): 170 to 653 s each on 16 vCPUs (AMD EPYC, Intel Xeon).", "levels of the glass in our DFT code, once with HSE06 and twice with dielectric-dependent PBE0, 6 runs (104 atoms): 413 to 1,219 s each on 16 vCPUs (Intel Xeon).", "melt and quench of the insulator on the channel with PET-MAD, 10 runs (241 atoms): 643 to 1,554 s each on 16 vCPUs (AMD EPYC, Intel Xeon).", "r²SCAN relaxation of the stack in our DFT code, 10 runs (241 atoms): 414 to 930 s each on 16 vCPUs (Intel Xeon)."]}